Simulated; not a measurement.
{"formula": "ScAlO3", "space_group": "Pnma", "property": "electric field gradients and quadrupole couplings", "method": {"name": "r²SCAN", "program": "dft", "known_error": "In our tests on 74 crystals, 83 quadrupole couplings of various elements lay typically 10% from the measured ones, and within 25% four times in five, though small ones can be far off."}, "notes": ["The gradients are for atoms at rest. Vzz is the tensor's principal value of largest size. A coupling is the size of eQVzz/h, for the isotope's tabulated quadrupole moment Q (Stone, IAEA, INDC(NDS)-0833, 2021). A site's number counts its element's sites in the structure's order.", "The remaining notes are on the crystal's structure and ground state.", "The gap in r²SCAN is typically 20 to 30% too narrow, by our tests."], "caution": "Some of these results are doubtful; see the notes after them.", "structure": {"cell": {"a": 5.223, "b": 7.211, "c": 4.928}, "sites": [["Sc", "4c", 0.0695, 0.25, 0.4783], ["Al", "4a", 0, 0, 0], ["O", "4c", 0.4555, 0.25, 0.6208], ["O", "8d", 0.1948, 0.5617, 0.6916]], "relaxed_in": "r²SCAN", "starting_structure": "a measured one from the Crystallography Open Database"}, "values": {"sites": {"Sc": {"Vzz_1e21_V_per_m2": -4.03, "asymmetry": 0.65, "isotope": "45Sc", "quadrupole_coupling_size_MHz": 21.4, "highest_NQR_line_MHz": 4.38}, "Al": {"Vzz_1e21_V_per_m2": -0.62, "asymmetry": 0.44, "Vzz_axis": "towards a neighbouring O", "isotope": "27Al", "quadrupole_coupling_size_MHz": 2.21, "highest_NQR_line_MHz": 0.639}, "O1": {"Vzz_1e21_V_per_m2": -2.64, "asymmetry": 0.9, "isotope": "17O", "quadrupole_coupling_size_MHz": 1.63, "highest_NQR_line_MHz": 0.439}, "O2": {"Vzz_1e21_V_per_m2": -2.45, "asymmetry": 0.88, "isotope": "17O", "quadrupole_coupling_size_MHz": 1.51, "highest_NQR_line_MHz": 0.408}}}, "ground_state": {"method": "r²SCAN", "program": "dft", "energy_above_hull_meV_per_atom": 14, "magnetic_order": "none"}, "notes_on_the_results": {"notes": ["By Löwdin's projections, Al's p orbital along the axis of Vzz holds 0.46 electrons, and the two across it 0.45 each on average. These counts move charge from anions to cations, so they compare only between sites with like neighbours, and to about 0.03 electron. So small an imbalance says little about the gradient.", "Where the asymmetry is near 1, Vzz's sign and axis say little."]}, "run_times": {"this_property": ["r²SCAN single point with electric field gradients (20 atoms, 216 k-points): 8 s on 4 vCPUs (AMD EPYC).", "r²SCAN single point (20 atoms, 216 k-points): 12 s on 4 vCPUs (AMD EPYC).", "Together these used 80 vCPU-seconds."]}}